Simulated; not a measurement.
{"formula": "CuAuTe2", "space_group": "C2/m", "property": "Mössbauer parameters", "of": {"nucleus": "197Au"}, "method": {"name": "r²SCAN+rVV10", "program": "dft", "known_error": "Those of linear gold(I) were 11 to 38% too small, and those of square-planar gold(III) up to 1.9 mm/s off, most of all where the measured one is near zero."}, "notes": ["Spin–orbit coupling is left out, which can move the gradients at and beside Au and Te. In our tests it moved some heavy elements' by next to nothing, and Bi's in Bi₂Se₃ by over half."], "structure": {"cell": {"a": 7.818, "b": 3.899, "c": 6.645, "beta": 109.59}, "sites": [["Cu", "2a", 0, 0, 0], ["Au", "2d", 0, 0.5, 0.5], ["Te", "4i", 0.322, 0, 0.7734]], "relaxed_in": "r²SCAN+rVV10", "starting_structure": "a calculated one from the Alexandria database"}, "values": {"sites": {"Au": {"isomer_shift_mm_per_s": null, "quadrupole_splitting_mm_per_s": -3.63, "Vzz_1e21_V_per_m2": -34.2, "asymmetry": 0.05, "Vzz_axis": "towards a neighbouring Te"}}}, "ground_state": {"method": "r²SCAN+rVV10", "program": "dft", "energy_above_hull_meV_per_atom": 51, "magnetic_order": "none"}, "notes_on_the_results": {"notes": ["The parameters are for atoms at rest. Velocities are for the γ ray of 77.3 keV. The splitting has the sign of eQVzz, for the ground level's tabulated quadrupole moment Q of +547 mb (Stone, IAEA, INDC(NDS)-0833, 2021).", "At Au the isomer shift comes out as +1.90 mm/s.", "By Löwdin's projections in the DFT code, Au's d orbitals hold 9.71 electrons, and dxy + dx²−y² − (dxz + dyz)/2 − dz² is +0.15, with z along the axis of Vzz. These counts move charge from anions to cations, so they compare only between sites with like neighbours, and to about 0.03 electron. A positive imbalance makes Vzz more positive, but uneven p orbitals, which aren't counted, often outweigh it.", "The isomer shift is against a source in Pt, from the density at the nucleus by a straight line that is fitted to the measured shifts of 12 sites. It misses those by nearly a fifth of their range, so the shift isn't given as a value."]}, "run_times": {"this_property": ["r²SCAN+rVV10 single point with electric field gradients (4 atoms, 10,800 k-points): 90 s on 16 vCPUs (Intel Xeon).", "r²SCAN+rVV10 single point with electric field gradients on a coarser k-mesh as a check (4 atoms, 4,608 k-points): 2.6 min on 4 vCPUs (Intel Xeon).", "r²SCAN+rVV10 single point (4 atoms, 2,430 k-points): 33 s on 16 vCPUs (Intel Xeon).", "Together these used 43 vCPU-minutes."]}}